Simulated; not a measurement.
{"formula": "HfZr3O8", "space_group": "P1", "property": "spontaneous polarisation and its reversal", "method": {"name": "r²SCAN, by the Berry phase along a path from a relaxed non-polar structure, at 0 K", "program": "The DFT code, with our own scripts for that structure, the path, the branch and the barrier", "known_error": "In our tests on 22 ferroelectric phases, the polarisation at 0 K was typically 28% from the one measured at finite temperature and usually too high, by half or more in all five with barriers under 5 meV per atom. At worst it was 6.6 times the measured one in SrBi₂Ta₂O₉ and 3.5 times in Sn₂P₂S₆, or 1.9 and 2.3 times other published values, which we took up only after seeing those misses. No measurement tests the barrier or the field."}, "notes": ["The polarisation by this route is the change from the reference, a non-polar structure halfway to the reversed crystal, on the one branch that the Berry phase follows over 7 points of a path from there to the crystal, which are interpolated and not relaxed. It is the charge that this route carries, and one that moves other atoms, or turns whole molecules, can give another size or the opposite sign.", "A reference has to be non-polar with this model's order of the atoms, which can rule out the usual route, so the disordered alloy's barrier may be far lower. Two orders of one nitride alloy gave us 169 and 404 meV per atom.", "The components add as vectors along the cell's oblique axes, and so aren't projections.", "The reference was relaxed with its symmetry held, and is given with its own axes, origin and order of sites.", "The ideal field comes from the path's steepest slope of the energy against the polarisation, with the whole crystal turning over at once. Real crystals switch at far lower fields, by moving the walls between domains, if they don't break down first.", "The values leave out spin–orbit coupling.", "The remaining notes are on the crystal's structure and ground state.", "The gap in r²SCAN is typically 20 to 30% too narrow, by our tests."], "caution": "Some of these results are doubtful; see the notes after them.", "values": {"spontaneous_polarisation_μC_per_cm2": null, "switching_barrier_upper_bound_meV_per_atom": 50.4, "polar_well_depth_upper_bound_meV_per_atom": 39.2, "ideal_switching_field_upper_bound_MV_per_cm": 60.7, "polarisation_by_this_route_μC_per_cm2": 51.6, "its_components_along_the_axes_μC_per_cm2": {"a": -1.5, "b": -51.6, "c": -1.4}, "quanta_between_branches_μC_per_cm2": {"a": 59.7, "b": 60.0, "c": 62.2}, "shifts_along_the_polarisation_Å": {"Hf": 0.29, "Zr1": 0.28, "Zr2": 0.28, "Zr3": 0.27, "O1": -0.24, "O2": -0.27, "O3": -0.27, "O4": -0.32, "O5": 0.28, "O6": 0.29, "O7": 0.26, "O8": 0.27}, "reference_band_gap_eV": 3.88, "reference_energy_above_the_crystal_meV_per_atom": 45.0, "reference_structure": {"space_group": "Pm-3m", "cell": {"a": 5.082}, "sites": [["Hf", "1a", 0, 0, 0], ["Zr", "3c", 0, 0.5, 0.5], ["O", "8g", 0.2492, 0.2492, 0.2492]]}}, "structure": {"cell": {"a": 5.062, "b": 5.088, "c": 5.276, "alpha": 89.92, "beta": 89.98, "gamma": 89.85}, "sites": [["Hf", "1a", 0, 0, 0], ["Zr", "1a", 0.0015, 0.4996, 0.5627], ["Zr", "1a", 0.534, 0.9992, 0.501], ["Zr", "1a", 0.5339, 0.4999, 0.0624], ["O", "1a", 0.1996, 0.8585, 0.6688], ["O", "1a", 0.2, 0.3551, 0.8999], ["O", "1a", 0.3337, 0.8597, 0.1672], ["O", "1a", 0.3392, 0.361, 0.4006], ["O", "1a", 0.732, 0.7508, 0.8025], ["O", "1a", 0.7329, 0.2495, 0.7626], ["O", "1a", 0.8059, 0.7519, 0.3005], ["O", "1a", 0.807, 0.2502, 0.261]], "relaxed_in": "r²SCAN", "starting_structure": "an ordered model of a disordered alloy, made by putting other elements into a structure from the Materials Project or the Crystallography Open Database and relaxing it with the learned potential PET-OMat"}, "ground_state": {"method": "r²SCAN", "program": "dft", "energy_above_hull_meV_per_atom": 18, "magnetic_order": "none"}, "notes_on_the_results": {"notes": ["The polarisation is given as this route's and not as the crystal's, since another route gives a different one, and might be the easier if the paths were relaxed.", "The shifts of the crystal's sites run from the reference to the crystal, and are measured from the mean of the O atoms. The largest shift in any direction is 0.78 Å, of O.", "The path has a hump, 60% of the way from the crystal to the reference. It may be far smaller or absent on a better path, and another route could be easier. Without the hump, the barrier would be the reference's own height.", "The path has a gap at every point that was calculated.", "Another reference, in space group R-3, lies 137 meV per atom above the crystal. Its unrelaxed path's barrier is 169 meV per atom. By that route the polarisation would be 188 μC/cm² along [−0.01 1 −0.01], since other atoms end in other places, and so more or less charge is carried across the crystal.", "Another reference, in space group C2/m, lies 39.2 meV per atom above the crystal. Its unrelaxed path's barrier is 274 meV per atom. By that route the polarisation would be 133 μC/cm² along [−0.01 −0.44 1], since other atoms end in other places, and so more or less charge is carried across the crystal.", "Another reference, in space group C2/m, lies 39.2 meV per atom above the crystal, so the polar well is at most that deep. Its unrelaxed path's barrier is 299 meV per atom. By that route the polarisation would be 136 μC/cm² along [−0.01 −0.43 −1], since other atoms end in other places, and so more or less charge is carried across the crystal.", "The search went on to far references, which take a large shear, or a shift of over 1.2 Å for some atom or 0.56 Å as a root mean square. Their paths' values are printed only for comparison, since a real crystal may well not switch by so long a route.", "A far one, in space group P-1, lies 121 meV per atom above the crystal. Its unrelaxed path's barrier is 793 meV per atom, and it carries 68.4 μC/cm²."]}, "run_times": {"this_property": ["r²SCAN relaxation, 7 runs (12 atoms): from 5 s (60 k-points, 2 steps) to 18 s (72 k-points, 16 steps) on 16 vCPUs (AMD EPYC), summing to 73 s.", "r²SCAN relaxation (12 atoms, 72 k-points, 2 steps): 9 s on 4 vCPUs (AMD EPYC).", "r²SCAN single point, 4 runs (12 atoms): from 8 s (500 k-points) to 16 s (240 k-points) on 4 vCPUs (AMD EPYC), summing to 49 s.", "r²SCAN single point (12 atoms, 240 k-points): 10 s on 16 vCPUs (AMD EPYC).", "r²SCAN single point with band energies, 3 runs (12 atoms): from 5 s (72 k-points, bands at 121 k-points) to 8 s (60 k-points, bands at 192 k-points) on 16 vCPUs (AMD EPYC), summing to 19 s.", "r²SCAN single point with band energies, 8 runs (12 atoms): from 6 s (5×5×5 k-mesh, bands at 2 k-points) to 12 s (60 k-points, bands at 37 k-points) on 4 vCPUs (AMD EPYC), summing to 64 s.", "r²SCAN single point with Berry-phase polarisation, 40 runs (12 atoms, 5×5×5 k-mesh): 10 to 52 s each on 4 vCPUs (AMD EPYC), summing to 26 min.", "Together these used 2.3 vCPU-hours."]}}